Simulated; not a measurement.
{"formula": "NbSe2", "space_group": "P6_3/mmc", "property": "relaxed structure and formation energy", "method": {"name": "r²SCAN+rVV10", "program": "dft", "known_error": "On layered crystals in our tests, it missed measured formation enthalpies by 0.08 eV per atom and volumes by 1.9% on average. Its competing phases and elements may have used any of our builds. Put on one zero, their energies agreed within 0.13 meV per atom in nine of ten, but about one magnetic run in fifty ended in another state."}, "notes": ["A learned potential took the relaxation's first steps, and DFT finished it. No distortion of lower symmetry was looked for, except any that an order of spins or orbitals brings, so the crystal may be unstable against one.", "The hull is built from a list of measured and predicted phases of these elements, in the same method. Most of those were relaxed by a learned potential and then loosely by DFT, which in a few left the potential's cell as it was.", "In our tests the cohesive energies of 22 transition metals missed by 0.4 eV per atom on average, and a compound carries its elements' errors in proportion.", "The states at the Fermi level are averaged over about 0.1 eV.", "The formation energy is relative to bcc Nb and trigonal Se.", "r²SCAN+rVV10 can give a metal moments that are too large, or that the real one lacks, and can choose the wrong order."], "caution": "Some of these results are doubtful; see the notes after them.", "structure": {"cell": {"a": 3.476, "c": 12.816}, "sites": [["Nb", "2b", 0, 1, 0.25], ["Se", "4f", "-1/3", "1/3", 0.1201]], "relaxed_in": "r²SCAN+rVV10", "before_relaxation": {"source": "a calculated one from the Alexandria database", "space_group": "P6_3/mmc", "cell": {"a": 3.478, "c": 14.517}, "sites": [["Nb", "2c", "1/3", "2/3", 0.25], ["Se", "4e", 0, 0, 0.134]]}}, "values": {"formation_energy_eV_per_atom": -1.009, "energy_above_hull_meV_per_atom": 0, "cohesive_energy_eV_per_atom": 5.07, "band_gap_eV": 0.0, "states_at_fermi_level_per_eV_per_atom": 0.33, "unenhanced_sommerfeld_coefficient_mJ_per_K2_per_mol_of_atoms": 0.78, "density_g_per_cm3": 6.21, "volume_Å3_per_atom": 22.35, "magnetic_order": "ferromagnetic", "kind_of_order_is_decided_in_this_method": false, "net_moment_μB_per_formula_unit": 0.86, "dimensions_of_bonding": 2, "is_polar": false, "nearest_neighbours_Å": {"Nb–Se": 2.61}, "neighbours": {"Nb": "6 Se at 2.61 Å and 6 Nb at 3.48 Å [NbSe₆ trigonal prism]", "Se": "3 Nb at 2.61 Å"}, "lowest_mixture_of_other_formulas": [{"formula": "Nb7Se12", "space_group": "C2/m", "share_of_atoms": 0.704, "formation_energy_eV_per_atom": -1.029, "structure_is_by_analogy": true}, {"formula": "NbSe3", "space_group": "P2_1/m", "share_of_atoms": 0.296, "formation_energy_eV_per_atom": -0.801, "structure_is_from": "the Materials Project"}], "energy_above_that_mixture_meV_per_atom": -48}, "measured": ["Measured at an unlisted temperature: a = 3.442 Å and c = 12.540 Å (Acta Chemica Scandinavica 18, 697, 1964; COD 1539310). The relaxed volume is 4.2% larger. In the measured cell, the relaxed fractional coordinates put every atom within 0.06 Å of its measured place.", "The measured Debye temperature is 224 K, from the low-temperature heat capacity, on a single crystal (Huang et al., arXiv:0712.2939, 2007).", "The measured plasma energy is 1.21 eV, along c, from the integrated optical conductivity, on a single crystal (Dordevic et al., Physical Review B, 2001).", "The measured plasma energy is 2.71 eV, in the basal plane, from the integrated optical conductivity, on a single crystal (Dordevic et al., Physical Review B, 2001).", "The measured electron–phonon coupling is 0.79, by McMillan's formula from the critical temperature (assessed by Klimczuk et al., arXiv:1512.04144, 2015).", "The measured superconducting critical temperature is 7.25 K, by electrical resistivity, on a single crystal (Cho et al., Nature Communications, 2018).", "The measured Sommerfeld coefficient is 19.09 mJ/K² per mole of formula units, from 0.6 to 10 K, by relaxation calorimetry, on a single crystal (Huang et al., arXiv:0712.2939, 2007).", "The measured work function is 5.9 eV, on the (001) face (quoted by Luo et al., Nature Communications, 2024).", "The measured quadrupole coupling of its Nb atoms is about 62 MHz, for ⁹³Nb, above the charge-density-wave transition, by nuclear magnetic resonance (quoted by Gomez et al., arXiv:1505.00839, 2015).", "The measured binding energy of the core level of its Nb atoms is 203.18 eV, for the 3d5/2 line, counted from the Fermi level, at room temperature, by x-ray photoemission, on a sample crystallised from an amorphous precursor (Göhler et al., Journal of Physics: Condensed Matter, 2018).", "Measured: Sommerfeld coefficient 6.17 mJ/(K²·mol of atoms) (2H).", "Measured: Sommerfeld coefficient 6.83 mJ/(K²·mol of atoms).", "Measured: band gap 0 eV (a metal, no gap).", "Measured: band gap 0 eV (2H, a metal, no gap).", "Measured: density 6.3 g/cm³ (2H).", "Measured: density 6480 kg/m³.", "Measured: volume 21.44 Å³/atom (diffraction)."], "notes_on_the_results": {"notes": ["Through its 6 Se, Nb shares edges with 6 Nb.", "The strongest bonds, judged by their lengths, form layers, and the shortest contact between those is Se–Se at 3.67 Å.", "Another structure of this formula, a measured one (COD 2310534) in space group P-6m2, is level with the crystal, and has nearly the same volume.", "The relaxed crystal is itself among the listed phases, one from the Materials Project, and the Materials Project or the COD lists a sample in its space group.", "The magnetic order is undecided, since the lowest states are too close to rank with confidence."]}, "run_times": {"relaxation_and_ground_state": ["The learned potential PET-MAD, first guess at the structure, which DFT may not use (6 atoms): 10 s on 4 vCPUs (AMD EPYC).", "r²SCAN+rVV10 single point, 15 runs (6 atoms): from 5 s (363 k-points, light settings) to 15 s (576 k-points, spin-polarised, light settings) on 4 vCPUs (AMD EPYC), summing to 2.6 min.", "r²SCAN+rVV10 single point, 17 runs (spin-polarised): from 8 s (12 atoms, 242 k-points, light settings) to 28 s (24 atoms, 108 k-points, light settings) on 16 vCPUs (AMD EPYC), summing to 4.3 min.", "r²SCAN+rVV10 relaxation, 17 runs (spin-polarised): from 7 s (6 atoms, 363 k-points, 2 steps) to 1.8 min (24 atoms, 99 k-points, 11 steps) on 16 vCPUs (AMD EPYC), summing to 11 min.", "r²SCAN+rVV10 single point with band energies, 3 runs (6 atoms, 720 k-points, spin-polarised): from 13 s (bands at 38 k-points) to 23 s (bands at 334 k-points) on 16 vCPUs (AMD EPYC), summing to 55 s.", "Together these used 4.6 vCPU-hours."]}}